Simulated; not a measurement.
{"step": "CH3CH2NHCH3* → CH3CHNHCH3* + H*", "face": "δ-Ni₂Si(100)", "about": "Part of a network of reactions for the thermal atomic layer deposition of Ni2Si on itself. The slab was cut from the crystal at rev-vdW-DF2's lattice (a = 5.016, b = 3.715, c = 7.040 Å), and is 6.9 Å thick, with its lowest 44% of atoms held and Ni outermost. In rev-vdW-DF2 it had the lowest surface energy, by only 1 to 3%, of 57 endings of 9 low-index faces that aren't polar, each in its smallest cell, at chemical potentials midway between those of the film's equilibria with its two neighbouring solids. In rev-vdW-DF2's tests of this slab with Cl, CO and an adatom, a finer k-mesh than the energies' moved an energy of adsorption by up to 0.007 eV (0.5%), a wider cell (where the site was the same) by 0.009 eV (0.7%), and more held layers by 0.07 eV (5.0%), where the percentages are of those energies' mean size. The film is taken to be this form of the crystal, though it may grow in another, or be amorphous.", "method": "Plane-wave PAW DFT in our DFT code. rev-vdW-DF2 made the structures and vibrations, from starts that learned potentials proposed, and r²SCAN+rVV10, optB88-vdW and RPBE are single points on those structures. optB88-vdW is close kin to rev-vdW-DF2, so their agreement shows little, and RPBE has no dispersion, so it binds large fragments too weakly. A star marks what is adsorbed. Each fragment is alone in its cell on a clean face, where a film that grows is crowded and rough. Energies are electronic, with no zero-point energy unless they say so. The slab is Ni48Si24, with its lowest 32 atoms held, in a cell of 1.05 nm² by 25 Å, with a dipole correction. Its k-mesh is 2×2 shifted for structures and 3×3 for energies, which are extrapolated from a Gaussian smearing of 0.2 eV. Each energy had a search for lower electronic states. rev-vdW-DF2's also tested for a magnet, and the other methods have spin only where it found one. Wavenumbers are with the slab held still, so by the reduced mass the stretch of a bond to one of its atoms is too low, by up to about half where that atom is much the lighter. Reactants and products are each at their lowest found, and apart, from runs that aren't among those timed here. Free molecules and solids were relaxed in rev-vdW-DF2 too, in cells and meshes of their own, and each method has one cutoff for them and the slab. Atoms count as bonded within 1.22 times the sum of their covalent radii plus 0.1 Å, and hollows of different stacking aren't told apart.", "search": "The learned potential PET-MAD began 18 scans and 40 guesses with the bonds half made, and refined the lowest, which it also tried at 24 other places. Another learned potential climbed from 32 copies of the lowest tops. DFT tried 4 of the lowest paths, and a lower one may exist. Moves between sites and conformers are taken to be faster than the step. One calculator jumped between all these structures, which is the likely cause of any warning on its trajectory's energy.", "known_errors": ["Against 15 barriers of small molecules on Ru, Rh, Ir and NiAl, derived from measurements (three are those of functionals that match molecular beams, one of them RPBE), the mean absolute error was 0.41 eV (46% of the mean size) in rev-vdW-DF2, 0.50 (55%) in r²SCAN+rVV10, 0.35 (39%) in optB88-vdW and 0.16 (18%) in RPBE. On average rev-vdW-DF2 put the 7 from the gas 0.56 eV (77%) too low, the 5 splittings on the surface 0.29 eV (31%) too low and the 3 recombinations 0.28 eV (22%) too high. In rev-vdW-DF2, 29 differences between them of over 0.2 eV (0.87 on average) were 58% off, and 86% had the right sign. So rev-vdW-DF2 missed our pass mark (0.2 eV and 25%, with differences under 50% off and 85% right in sign). RPBE met it. Trends between faces are barely tested. No measured case had a halogen, a precursor or a large ligand, or was on Mo or a silicide.", "A random 162 steps were searched again on PET-MAD alone, about three times as hard and from another seed. In rev-vdW-DF2 its top was over 0.1 eV lower (about 14% of a typical barrier) in 24, and that much higher in 11. Only 10 of the lower ones were converged saddles that lead to the products, and those were at most 0.5 eV lower.", "As a test of the program alone, VASP made r²SCAN+rVV10 single points on the same structures for 1099 steps of smaller fragments without spin. Its barriers differed from our DFT code's by a mean 0.004 eV (0.6% of their mean size), and by at most 0.03."], "outcome": "The top is a saddle that was converged on DFT's forces, with a negative curvature along its mode. DFT relaxations from its two sides gave the structures before and after it. Those could stop at 0.05 eV/Å, so either may be a shelf and no true minimum.", "top_above_the_reactants_eV": {"rev-vdW-DF2": 1.09, "r²SCAN+rVV10": 1.12, "optB88-vdW": 1.22, "RPBE": 1.19, "range": "0.13 eV, 11% of their mean size (0.13 eV without RPBE)"}, "top_above_the_free_molecule_eV": {"rev-vdW-DF2": -0.47, "r²SCAN+rVV10": -0.65, "optB88-vdW": -0.38, "RPBE": 0.58, "range": "1.23 eV, 237% of their mean size (0.27 eV without RPBE)", "signs": "differ, but only by RPBE's"}, "reaction_energy_eV": {"rev-vdW-DF2": 0.47, "r²SCAN+rVV10": 0.46, "optB88-vdW": 0.52, "RPBE": 0.64, "range": "0.18 eV, 34% of their mean size (0.06 eV without RPBE)", "signs": "agree"}, "rates": {"about": "By transition-state theory, at kT/h over the highest in free energy of the top and the two sides, with no tunnelling, diffusion or count of equivalent paths. Where two fragments meet, a constant is per site, and is to be multiplied by both coverages. The adsorbate's atoms vibrate harmonically on a rigid slab, with imaginary modes and those under 50 cm⁻¹ raised to that, which understates the entropy of what is loosely bound.", "°C": [200, 300, 400], "forward": {"rev-vdW-DF2_zero_point_change_to_the_top_eV": -0.17, "rev-vdW-DF2_prefactor_over_the_top_at_300_°C_per_s": "4.6e+12", "log10_rate_constant_per_s": {"rev-vdW-DF2": [2.8, 4.6, 5.8], "r²SCAN+rVV10": [2.5, 4.4, 5.7], "optB88-vdW": [1.4, 3.5, 4.9], "RPBE": [1.7, 3.7, 5.1], "range": [1.4, 1.1, 0.9], "range_without_RPBE": [1.4, 1.1, 0.9]}}, "backward": {"rev-vdW-DF2_zero_point_change_to_the_top_eV": -0.04, "rev-vdW-DF2_prefactor_over_the_top_at_300_°C_per_s": "1.6e+13", "log10_rate_constant_per_s": {"rev-vdW-DF2": [6.9, 8.0, 8.8], "r²SCAN+rVV10": [6.5, 7.7, 8.6], "optB88-vdW": [6.1, 7.4, 8.3], "RPBE": [7.6, 8.6, 9.3], "range": [1.5, 1.2, 1.0], "range_without_RPBE": [0.8, 0.6, 0.5]}}, "from_the_gas": {"about": "Of an ideal gas that is trapped at every collision, and then either leaves or takes this step, on 15 sites a nm².", "collisions_per_site_and_s_at_10_Pa": [11000.0, 9500.0, 8800.0], "log10_chance_per_collision": {"rev-vdW-DF2": [0.0, -0.1, -0.4], "r²SCAN+rVV10": [0.0, 0.0, 0.0], "optB88-vdW": [-0.1, -0.5, -0.9], "RPBE": [-9.8, -8.8, -8.0], "range": [9.8, 8.8, 8.0], "range_without_RPBE": [0.1, 0.5, 0.9]}}}, "in_rev-vdW-DF2": {"apart": {"CH3CH2NHCH3*": "N to 1 Ni", "CH3CHNHCH3*": "C to 1 Si; N to 1 Ni", "H*": "H to 2 Ni"}, "along_the_path": {"before": {"eV_against_the_top_on_the_structures_mesh": -1.09, "parting_C5–H6_Å": 1.1, "bonded": "N to 1 Ni"}, "top": {"eV_against_the_top_on_the_structures_mesh": 0.0, "parting_C5–H6_Å": 1.53, "bonded": "C to 1 Ni; H to 2 Ni; N to 1 Ni"}, "after": {"eV_against_the_top_on_the_structures_mesh": -0.12, "parting_C5–H6_Å": 2.11, "bonded": "C to 1 Ni; H to 2 Ni; N to 1 Ni"}}, "at_the_top": {"bonds_to_the_slab_Å": {"C5–Ni(s)": [2.06], "H6–Ni(s)": [1.65, 1.76], "N8–Ni(s)": [1.97]}, "own_bonds_Å": {"C1–C5": 1.51, "C5–N8": 1.43, "N8–C10": 1.47}, "bader_charge_e": 0.15, "bader_charges_e": {"C1": 0.03, "C5": 0.27, "N8": -1.02, "C10": 0.31}, "work_function_eV": {"clean": 4.95, "with_it": 3.51}, "d_band_centre_of_the_bonded_atoms_when_clean_eV": -1.48, "largest_move_of_a_slab_atom_Å": 0.27, "wavenumbers_cm-1": "565i 53 58 95 178 209 220 223 317 335 448 466 620 779 865 972 1027 1035 1101 1112 1127 1208 1302 1358 1377 1403 1415 1425 1427 1434 1460 2899 2927 2964 3008 3020 3027 3030 3378", "structure_Å": "C1 0.00 0.00 2.76; H2 0.75 0.80 2.67; H3 -0.90 0.34 2.23; H4 -0.25 -0.14 3.83; C5 0.52 -1.28 2.18; H6 1.19 -0.74 0.91; H7 1.47 -1.65 2.59; N8 -0.42 -2.34 2.03; H9 -1.39 -2.04 2.15; C10 -0.14 -3.68 2.59; H11 0.87 -3.98 2.30; H12 -0.24 -3.67 3.68; H13 -0.85 -4.40 2.15; Ni(s) 0.17 -1.84 0.22; Ni(s) 1.84 -0.08 -0.59"}}, "notes": ["No barrier was sought between the gas and its adsorbed state."], "run_times": ["a search for a fragment's poses with the learned potential PET-MAD (85 atoms): 508 s on 16 vCPUs (AMD EPYC).", "a search for a step's saddles with the learned potential PET-MAD (85 atoms): 707 s on 16 vCPUs (AMD EPYC).", "rev-vdW-DF2 search for a saddle and its ends in our DFT code, with the learned potential PET-MAD choosing the steps, 2 runs (85 atoms): 487 to 688 s each on 16 vCPUs (AMD EPYC).", "rev-vdW-DF2 relaxation of a slab in our DFT code (72 atoms): 23 s on 16 vCPUs (AMD EPYC).", "rev-vdW-DF2 single point on a slab in our DFT code, with a search for lower electronic states, 3 runs (72 to 85 atoms): 17 to 279 s each on 16 vCPUs (AMD EPYC).", "r²SCAN+rVV10 single point on a slab in our DFT code, with a search for lower electronic states, 2 runs (72 to 85 atoms): 100 to 141 s each on 16 vCPUs (AMD EPYC).", "optB88-vdW single point on a slab in our DFT code, with a search for lower electronic states, 2 runs (72 to 85 atoms): 37 to 61 s each on 16 vCPUs (AMD EPYC).", "RPBE single point on a slab in our DFT code, with a search for lower electronic states, 2 runs (72 to 85 atoms): 30 to 40 s each on 16 vCPUs (AMD EPYC).", "searches for saddles and their ends with a learned potential, and not DFT (85 atoms): 18 s on one shared H100.", "rev-vdW-DF2 force constants of an adsorbate by finite differences in our DFT code, 3 runs (85 atoms): 746 to 1,476 s each on 16 vCPUs (AMD EPYC, Intel Xeon)."]}